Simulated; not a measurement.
{"material": "amorphous Ti₄₃Sr₂₃Mg₂₀Hf₁₄ oxide", "family": "amorphous high-κ oxides", "design": {"base": "Ti", "second": "Sr", "second_percent": 23, "third": "Hf", "third_percent": 14, "fourth": "Mg", "fourth_percent": 20, "nitrogen": 0}, "nominal_atomic_percent": {"Hf": 5.45, "Mg": 7.78, "O": 61.09, "Sr": 8.95, "Ti": 16.73}, "method": "One cell of this glass, which learned potentials quenched from the melt and DFT then relaxed. One cell's values scatter about the glass's. Springs kept the hot anions from pairing. So fast a quench leaves more disorder than a real glass has, and the composition may really crystallise or unmix. VASP then calculated the cells in r²SCAN+rVV10 at one k-point, without spin. A cell counts as relaxed if no force is over 0.15 eV/Å. A learned potential proposes how the ions follow a strain or a field, and directions in which it slides are pinned. That can leave one cell's modulus a fifth too high. The moduli are Voigt's averages, an upper bound. Neighbours are counted within 1.32 times the cation's usual distance to its three nearest anions, and their means are over the cations. The mean bond length averages each kind of bond's median. The formation energy is from the elements' crystals and molecules, whose runs had their own cutoff and k-meshes, with no correction. The electrons' responses are plain r²SCAN's. The spectrum is of independent electrons on a finer mesh, with the empty bands raised by HSE06's shift. Tauc's line is fitted where α is 30,000 to 200,000 per cm, and no gap is given where it ends well below the cells' lowest transitions. The index is at 633 nm, from ε∞ in a finite field, with that spectrum's dispersion.", "check_against_measurements": {"summary": "Against measurements on dense films and bulk glasses of oxides and oxynitrides, this method's mean error, and its root-mean-square error in a change, were: density 1% low and 5% (45 cases); Young's modulus 18% low and 21% (29 cases); index 1% high and 3% (34 cases); dielectric constant κ 3% low and 37% (76 cases); Tauc gap 13% low and 23% (31 cases, and 1 with no value). Over amorphous materials of all sorts, they were 1% high and 2% for 50 bond lengths, and 1% high and 13% for 53 coordination numbers. No formation energy or thermal conductivity was compared.", "properties": {"density": {"bar": "met", "least_change_taken_as_resolved": "12%"}, "Young's modulus": {"bar": "missed, with an error in a change of 21% (23% among films), against a bar of 11% and 64% for predicting no change", "least_change_taken_as_resolved": "26%"}, "refractive index": {"bar": "missed, with an error in a change of 4.1% among films, against a bar of 3.5% and 19% for predicting no change", "least_change_taken_as_resolved": "7%"}, "dielectric constant κ": {"bar": "missed, with an error in a change of 37% (45% among films), against a bar of 15% and 90% for predicting no change", "least_change_taken_as_resolved": "57%"}, "Tauc gap": {"bar": "missed, with an error in a change of 23%, against a bar of 9% and 39% for predicting no change", "least_change_taken_as_resolved": "26%"}, "mean bond length": {"bar": "missed, with an error in a change of 2.7% among films, against a bar of 2% and 22% for predicting no change", "least_change_taken_as_resolved": "4%"}, "mean coordination number": {"bar": "missed, with an error in a change of 13% (15% among films), against a bar of 10% and 69% for predicting no change", "least_change_taken_as_resolved": "17%"}}}, "atoms_in_the_cell": {"Hf": 5, "Mg": 8, "O": 61, "Sr": 9, "Ti": 17}, "density_g_per_cm3": 4.656, "youngs_modulus_gpa": 94.088, "mean_coordination": 5.692, "mean_bond_length_angstrom": 2.146, "formation_energy_ev_per_atom": -3.354, "static_dielectric_constant": 16.536, "refractive_index": 2.005, "tauc_gap_ev": 4.616, "bulk_modulus_gpa": 71.033, "shear_modulus_gpa": 36.775, "electronic_dielectric_constant": 3.865, "hse06_gap_between_levels_at_gamma_ev": 4.391, "failures": [], "structure_from_the_learned_potential": {"cubic_cell_side_angstrom": 10.972, "positions_angstrom": {"Hf": [[6.764, 0.127, 0.525], [0.719, 5.564, 1.022], [7.864, 8.384, 1.451], [8.5, 6.918, 5.322], [3.287, 2.001, 7.91]], "Mg": [[9.024, 9.967, 7.794], [10.024, 2.247, 10.869], [10.653, 9.103, 10.471], [3.069, 4.619, 10.158], [10.017, 4.301, 3.246], [0.762, 6.446, 9.073], [7.488, 2.443, 2.463], [2.077, 3.028, 5.113]], "O": [[7.4, 10.8, 7.075], [3.873, 6.079, 5.675], [8.961, 10.8, 4.075], [6.284, 7.041, 1.604], [4.814, 10.459, 0.453], [1.589, 4.625, 8.603], [1.043, 3.593, 3.477], [0.383, 0.489, 4.02], [3.795, 2.47, 4.444], [2.683, 9.54, 1.822], [10.215, 4.019, 1.233], [1.286, 4.551, 6.081], [1.705, 7.041, 7.316], [10.086, 0.47, 6.649], [7.483, 4.144, 1.427], [9.33, 8.84, 6.146], [1.835, 3.871, 0.625], [0.267, 1.392, 1.357], [8.694, 3.38, 9.936], [6.591, 7.727, 5.163], [2.063, 6.406, 10.533], [7.538, 5.51, 9.661], [5.872, 1.778, 1.495], [1.4, 2.074, 6.796], [1.78, 9.172, 10.198], [9.289, 2.442, 3.502], [0.926, 9.593, 6.395], [8.257, 5.253, 4.004], [4.31, 7.923, 3.298], [4.174, 7.859, 0.637], [3.705, 2.672, 9.666], [5.357, 9.294, 8.598], [6.587, 9.756, 2.216], [8.63, 6.454, 1.224], [10.451, 6.6, 5.767], [10.262, 10.643, 9.232], [4.579, 10.823, 3.368], [7.816, 5.893, 6.89], [10.836, 6.109, 2.866], [9.676, 3.818, 7.22], [7.502, 9.283, 10.695], [2.572, 6.159, 2.112], [10.48, 8.011, 8.589], [10.432, 5.691, 10.308], [4.62, 5.137, 0.382], [9.718, 9.296, 1.416], [2.14, 0.377, 8.59], [8.688, 7.916, 3.418], [4.041, 5.867, 8.582], [4.671, 0.767, 7.295], [4.119, 9.012, 5.756], [6.568, 0.917, 9.681], [0.133, 2.253, 9.058], [5.479, 5.236, 3.138], [0.391, 8.74, 3.972], [6.424, 1.997, 4.103], [3.638, 3.692, 6.901], [0.501, 7.699, 1.035], [6.896, 3.385, 7.529], [3.036, 1.796, 2.069], [8.541, 1.061, 1.322]], "Sr": [[5.518, 4.049, 5.412], [6.04, 3.297, 10.352], [6.638, 10.188, 4.697], [8.345, 2.013, 5.927], [2.468, 10.153, 4.242], [2.659, 0.482, 0.042], [1.646, 6.281, 4.426], [3.024, 9.132, 7.934], [5.812, 7.218, 9.819]], "Ti": [[4.408, 6.171, 1.806], [4.79, 7.574, 5.014], [1.501, 2.698, 1.962], [0.501, 3.646, 7.475], [0.064, 7.967, 6.861], [10.429, 10.318, 5.169], [0.366, 0.718, 8.17], [2.974, 5.431, 7.277], [9.862, 0.903, 2.767], [8.102, 4.524, 8.092], [10.418, 7.977, 2.671], [4.542, 9.36, 1.877], [8.886, 4.935, 10.962], [2.284, 8.069, 0.513], [7.22, 5.592, 2.462], [6.002, 10.885, 8.228], [4.747, 1.637, 3.142]]}}, "structure_relaxed_by_dft": {"cubic_cell_side_angstrom": 10.934, "positions_angstrom": {"Hf": [[6.734, 0.118, 0.505], [0.704, 5.546, 1.019], [7.848, 8.352, 1.46], [8.475, 6.893, 5.309], [3.278, 1.99, 7.88]], "Mg": [[8.993, 9.928, 7.781], [9.978, 2.211, 10.815], [10.602, 9.08, 10.449], [3.055, 4.609, 10.127], [9.978, 4.275, 3.236], [0.757, 6.432, 9.039], [7.465, 2.419, 2.44], [2.046, 2.995, 5.08]], "O": [[7.389, 10.775, 7.028], [3.865, 6.057, 5.655], [8.918, 10.757, 4.07], [6.265, 7.01, 1.596], [4.78, 10.414, 0.424], [1.592, 4.618, 8.582], [1.034, 3.597, 3.461], [0.378, 0.489, 3.993], [3.783, 2.468, 4.443], [2.655, 9.51, 1.825], [10.178, 4.003, 1.231], [1.308, 4.526, 6.065], [1.704, 7.021, 7.293], [10.057, 0.473, 6.633], [7.458, 4.119, 1.416], [9.293, 8.807, 6.125], [1.832, 3.861, 0.626], [0.264, 1.371, 1.328], [8.667, 3.358, 9.886], [6.571, 7.707, 5.167], [2.049, 6.388, 10.496], [7.496, 5.479, 9.633], [5.843, 1.766, 1.48], [1.403, 2.057, 6.769], [1.761, 9.145, 10.168], [9.257, 2.413, 3.46], [0.928, 9.579, 6.397], [8.236, 5.221, 3.998], [4.319, 7.893, 3.279], [4.16, 7.836, 0.631], [3.683, 2.658, 9.643], [5.356, 9.268, 8.551], [6.552, 9.718, 2.195], [8.61, 6.43, 1.214], [10.415, 6.559, 5.77], [10.221, 10.622, 9.216], [4.56, 10.795, 3.352], [7.78, 5.876, 6.878], [10.794, 6.092, 2.866], [9.648, 3.809, 7.183], [7.517, 9.254, 10.653], [2.551, 6.175, 2.103], [10.433, 7.987, 8.567], [10.395, 5.667, 10.258], [4.602, 5.114, 0.39], [9.691, 9.322, 1.467], [2.149, 0.361, 8.559], [8.66, 7.886, 3.414], [4.038, 5.856, 8.572], [4.66, 0.771, 7.226], [4.086, 8.984, 5.731], [6.536, 0.924, 9.63], [0.166, 2.251, 9.033], [5.457, 5.216, 3.14], [0.402, 8.7, 3.998], [6.409, 1.985, 4.086], [3.657, 3.685, 6.896], [0.464, 7.687, 1.018], [6.878, 3.358, 7.491], [3.012, 1.786, 2.069], [8.5, 1.054, 1.282]], "Sr": [[5.51, 4.034, 5.399], [6.01, 3.288, 10.312], [6.588, 10.166, 4.686], [8.329, 2.006, 5.878], [2.461, 10.133, 4.234], [2.622, 0.481, 0.042], [1.638, 6.262, 4.429], [3.023, 9.086, 7.918], [5.8, 7.198, 9.773]], "Ti": [[4.396, 6.16, 1.807], [4.774, 7.548, 5.0], [1.477, 2.685, 1.952], [0.504, 3.632, 7.46], [0.068, 7.944, 6.841], [10.396, 10.282, 5.157], [0.375, 0.708, 8.141], [2.974, 5.406, 7.26], [9.82, 0.858, 2.733], [8.074, 4.502, 8.069], [10.398, 7.96, 2.674], [4.52, 9.337, 1.866], [8.854, 4.911, 10.916], [2.268, 8.039, 0.52], [7.194, 5.56, 2.454], [5.989, 10.867, 8.17], [4.728, 1.646, 3.131]]}}, "run_times": ["melt and quench on the learned potential PET-MAD-S 1.6 (with VASP's single points, to correct its pressure), 6 runs (98 to 103 atoms): 4,905 to 8,143 s each on 4 vCPUs (AMD EPYC).", "r²SCAN+rVV10 relaxation in VASP, 6 runs (98 to 103 atoms): 570 to 2,760 s each on 16 vCPUs (AMD EPYC).", "r²SCAN response to a field in VASP, 4 runs (98 to 103 atoms): 1,419 to 2,105 s each on 16 vCPUs (AMD EPYC, Intel Xeon).", "r²SCAN+rVV10 force constants in VASP, 4 runs (98 to 103 atoms): 874 to 2,634 s each on 16 vCPUs (AMD EPYC).", "r²SCAN+rVV10 elastic constants in VASP, 6 runs (98 to 103 atoms): 998 to 1,639 s each on 16 vCPUs (AMD EPYC, Intel Xeon).", "HSE06 levels in VASP, 4 runs (98 to 103 atoms): 266 to 396 s each on 16 vCPUs (AMD EPYC).", "r²SCAN optical spectrum in VASP, 4 runs (98 to 103 atoms): 779 to 987 s each on 16 vCPUs (AMD EPYC)."]}